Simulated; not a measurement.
{"subject": "Diffusion of one Ru adatom at an A step (with a square microfacet) of Cu(111)", "series": ["Adatoms at an A step (with a square microfacet) of Cu(111), in which the adatom changes", "Ru adatoms at an A step (with a square microfacet) of metals' close-packed faces, in which the substrate's metal changes"], "substrate": "The cell has Cu₈₀ and one adatom, in 10.07 × 10.38 Å at 90°, and is 23.7 Å high. It was cut from the fcc crystal (a = 3.561 Å in r²SCAN+rVV10), with close-packed rows along x, and its lowest 40 atoms are held. The slab is the vicinal (3 2 2) face, whose straight steps have no kinks and lie only four or five rows apart. The clean slab was relaxed in each semilocal method, also from one random shake, which found nothing lower by over 0.02 eV. No other reconstruction was tried, whatever the real face does.", "method": {"r²SCAN+rVV10": "Plane-wave PAW in the DFT code, with a cutoff of 450 eV (the middle of a smooth one), 3 × 3 k-points centred on Γ, Gaussian smearing of 0.15 eV extrapolated to zero, and a dipole correction. Spin is collinear, with a free moment. Each site and saddle is converged to 0.03 eV/Å on DFT's own forces, and each saddle's DFT curvature along its path is negative or nearly zero, unless a doubt says otherwise. Forces had an SCF tolerance of 1e-6 eV an atom, which is looser than the default. Each energy had the default, and the program's search for lower electronic states.", "PBEsol": "Converged in the same way at its own lattice constant (+0.1%), with a cutoff of 420 eV. Its points began at r²SCAN+rVV10's, and it had no search of its own for other sites or paths.", "RPBE": "Converged in the same way at its own lattice constant (+3.2%), with a cutoff of 420 eV. Its points began at r²SCAN+rVV10's, and it had no search of its own for other sites or paths.", "search": "The learned potential PET-MAD-S v1.6.0 and then PET-OMat-S v1.0.0, corrected to this case's 48 r²SCAN+rVV10 points, proposed the structures. From 18 unlike places it found 5 sites and traced 5 paths between sites, and 2 exchanges with one surface atom, of which DFT followed the lowest if it came within about 0.6 eV of the hops. Every energy here is DFT's, but which sites a saddle joins, and the stability of each point in other directions, rest on that corrected potential.", "left_out": "The energies have no zero-point or thermal part, and no spin–orbit coupling. The cell is neutral, and the surface has no defects but those named."}, "known_errors": ["Against 5 measured barriers along steps, r²SCAN+rVV10's median error is 35% (0.27 eV), and against 10 measured Ehrlich–Schwoebel barriers it is 0.15 eV (120% of their mean size), with 0.68 eV the worst. PBEsol's are 39% and 136%, and RPBE's 30% and 98%. Always guessing the median measured value would err by 18% and 0.05 eV (44%), so both miss our marks. It was noticed afterwards that one measured descent probably counts from a trap at the step's brink. Counted so, r²SCAN+rVV10's median error falls to 0.10 eV (85%), which still misses. Real steps have kinks, at which descent can be easier. On flat faces, mostly of metals, r²SCAN+rVV10's barriers have a median error of 26% against 87 measurements, which misses our mark of 20%.", "Against 26 measured adsorption energies of metal atoms, nearly all on metals, r²SCAN+rVV10's median error is 26% (0.53 eV; always guessing the measured median gives 15%), and it binds too strongly in 21. That misses our mark of 10%.", "A harder search from other starts, begun on another potential, was made for 7 random cases of this sort (1 slower one had not ended, and may do worse). It changed none of 27 barriers by over 0.03 eV, and 1 more had a value in only one of the searches. Rearranged structures are only met by chance, and it met one over 0.1 eV below the usual search's lowest in none of those cases.", "In 4 random cases at steps, one more layer with a finer k-mesh and more vacuum changed barriers by a mean of 0.02 eV (4% of their mean size) and at most 0.05 eV, and adsorption energies by a mean of 0.01 eV (1% or less of their mean size) and at most 0.01 eV. It changed one case's Ehrlich–Schwoebel barriers by more, from +0.09 to -0.06 eV by a hop, and from -0.07 to -0.16 by exchange. Wider terraces weren't tried. "], "meanings": "An adsorption energy is from the clean slab and the free atom, and is negative where the atom binds. The terrace's hop runs along the step, between the first and second rows behind the edge's own, though here its highest saddle lies between the second and the third in r²SCAN+rVV10, PBEsol and RPBE. A barrier for descending counts from the lowest site at the brink, or from the terrace's if the brink has none. An Ehrlich–Schwoebel barrier is the descent's saddle less that of the terrace's hop. In an exchange the adatom takes the place of an atom of the edge, and pushes it out to the step's foot. Exchange on the terrace and along the foot isn't covered, though on some (100) faces it is the terrace's easier move.", "doubts": ["Some of these results are doubtful; see the notes after them."], "energies_eV": {"barrier for hopping on the terrace": {"r²SCAN+rVV10": 0.051, "PBEsol": 0.076, "RPBE": 0.073}, "barrier for hopping along the step's foot": {"r²SCAN+rVV10": 0.369, "PBEsol": 0.472, "RPBE": 0.398}, "barrier for descending by a hop": {"r²SCAN+rVV10": 0.863, "PBEsol": 1.035, "RPBE": 0.806}, "Ehrlich–Schwoebel barrier, by a hop": {"r²SCAN+rVV10": 0.84, "PBEsol": 0.913, "RPBE": 0.704}, "barrier for descending by exchange": {"r²SCAN+rVV10": 0.144, "PBEsol": 0.043, "RPBE": 0.078}, "Ehrlich–Schwoebel barrier, by exchange": {"r²SCAN+rVV10": 0.121, "PBEsol": -0.079, "RPBE": -0.024}, "energy at the step's foot, from the terrace": {"r²SCAN+rVV10": -0.979, "PBEsol": -1.188, "RPBE": -0.898}, "adsorption energy at the step's foot": {"r²SCAN+rVV10": -4.482, "PBEsol": -5.19, "RPBE": -3.708}, "adsorption energy in the rearranged structure": {"r²SCAN+rVV10": -4.887}}, "agreement_between_methods": ["The barrier for hopping along the step's foot spans 0.103 eV among these 3 methods, or 25% of their mean size.", "They disagree on the sign of the Ehrlich–Schwoebel barrier, by exchange.", "The adsorption energy at the step's foot spans 1.482 eV among these 3 methods, or 33% of their mean size.", "Of descent by a hop and descent by exchange, descent by exchange is lower in r²SCAN+rVV10, PBEsol and RPBE."], "rates_per_second": {"about": "At 25, 100, 250 and 400 °C, for crossing one copy of that saddle from the site that its barrier counts from, by transition-state theory with no tunnelling or recrossing. Every method takes r²SCAN+rVV10's prefactors, which treat the adatom alone, on a held slab, as a quantum harmonic oscillator. The prefactors haven't been checked against measurements, and an error of 0.1 eV in a barrier changes a rate 49-fold at 25 °C and 5.6-fold at 400 °C.", "hopping on the terrace": {"prefactor": "1.5e12, 1.5e12, 1.5e12, 1.5e12 (from vibrations of 1.3, 3.2 and 5.1 THz at the site, and 2.9 and 4.9 THz across the saddle)", "note": "The barrier is under 3 kT from 25 °C in r²SCAN+rVV10, PBEsol and RPBE. The motion is then no longer by separate hops, and the rate is only a scale.", "r²SCAN+rVV10": "2.0e11, 3.0e11, 4.7e11, 6.1e11", "PBEsol": "7.6e10, 1.4e11, 2.7e11, 3.9e11", "RPBE": "8.5e10, 1.5e11, 2.9e11, 4.1e11", "fastest_over_slowest": "2.6, 2.2, 1.7, 1.5"}, "hopping along the step's foot": {"prefactor": "3.4e12, 3.4e12, 3.4e12, 3.4e12 (from vibrations of 3.1, 4.0 and 4.8 THz at the site, and 3.6 and 5.0 THz across the saddle)", "r²SCAN+rVV10": "2.0e6, 3.5e7, 9.4e8, 5.8e9", "PBEsol": "3.6e4, 1.4e6, 9.6e7, 9.9e8", "RPBE": "6.4e5, 1.4e7, 5.0e8, 3.5e9", "fastest_over_slowest": "55, 25, 9.8, 5.9"}, "descending by a hop": {"prefactor": "2.3e12, 2.3e12, 2.3e12, 2.3e12 (from vibrations of 1.7, 3.4 and 5.0 THz at the site, and 2.9 and 4.5 THz across the saddle)", "r²SCAN+rVV10": "5.9e-3, 5.1e0, 1.1e4, 7.9e5", "PBEsol": "7.3e-6, 2.4e-2, 2.4e2, 4.1e4", "RPBE": "5.5e-2, 3.0e1, 3.9e4, 2.1e6", "fastest_over_slowest": "7.4e3, 1.2e3, 1.6e2, 52"}, "descending by exchange": {"prefactor": "1.5e12, 1.5e12, 1.5e12, 1.5e12 (assumed to be that for hopping on the terrace, so these rates may be tenfold off or more)", "note": "The barrier is under 3 kT from 25 °C in PBEsol, and from 100 °C in RPBE, and from 400 °C in r²SCAN+rVV10. The motion is then no longer by separate hops, and the rate is only a scale.", "r²SCAN+rVV10": "5.4e9, 1.7e10, 6.0e10, 1.2e11", "PBEsol": "2.7e11, 3.8e11, 5.6e11, 6.9e11", "RPBE": "7.0e10, 1.3e11, 2.6e11, 3.8e11", "fastest_over_slowest": "51, 23, 9.4, 5.7"}}, "sites_and_saddles_in_r²SCAN+rVV10": {"terrace site": {"nearest_neighbours_A": "2 Cu at 2.38, 1 Cu at 2.67, 1 Cu at 2.74", "distance_beyond_the_edge's_row_A": -4.22, "height_over_the_edge's_row_A": 1.92, "most_displaced_atom_of_the_slab": "Cu, by 0.15 Å", "adatom's_Bader_charge_e": 0.07, "adatom's_Hirshfeld_moment_muB": 2.5, "cell's_moment_muB": 2.48, "change_in_the_work_function_eV": -0.41, "atoms_around_the_adatom_A": "Ru 0.00 0.00 0.00; Cu -1.37 -0.32 -1.92; Cu 1.37 -0.32 -1.92; Cu 0.00 -2.34 -1.29; Cu 0.00 1.77 -2.09; Cu -2.53 -2.42 -1.37; Cu 2.53 -2.42 -1.37; Cu -2.53 1.82 -2.22; Cu 2.53 1.82 -2.22; Cu 0.00 -0.01 -3.98"}, "saddle on the terrace": {"energy_over_the_terrace_site_eV": 0.051, "nearest_neighbours_A": "2 Cu at 2.39, 1 Cu at 2.57", "distance_beyond_the_edge's_row_A": 5.01, "height_over_the_edge's_row_A": -0.12, "most_displaced_atom_of_the_slab": "Cu, by 0.14 Å", "adatom's_Bader_charge_e": 0.09, "adatom's_Hirshfeld_moment_muB": 2.56, "cell's_moment_muB": 2.58, "change_in_the_work_function_eV": -0.39, "adatom's_rough_share_of_the_motion_along_the_path": 0.77, "atoms_around_the_adatom_A": "Ru 0.00 0.00 0.00; Cu -0.97 -1.35 -1.72; Cu 0.41 0.94 -2.16; Cu 1.61 -1.23 -1.58; Cu -2.10 0.85 -1.97; Cu 0.35 -3.35 -1.19; Cu 2.89 0.88 -2.05; Cu 0.36 -0.95 -3.81; Cu -0.90 3.00 -2.44; Cu -3.44 -1.26 -1.64"}, "site at the brink": {"energy_over_the_terrace_site_eV": 0.028, "nearest_neighbours_A": "1 Cu at 2.37, 1 Cu at 2.39, 1 Cu at 2.59, 1 Cu at 2.75", "distance_beyond_the_edge's_row_A": -1.04, "height_over_the_edge's_row_A": 1.84, "most_displaced_atom_of_the_slab": "Cu, by 0.29 Å", "adatom's_Bader_charge_e": 0.02, "adatom's_Hirshfeld_moment_muB": 2.42, "cell's_moment_muB": 2.34, "change_in_the_work_function_eV": -0.4, "atoms_around_the_adatom_A": "Ru 0.00 0.00 0.00; Cu -0.85 0.81 -2.06; Cu 0.56 -1.66 -1.62; Cu 1.68 0.67 -1.85; Cu -1.93 -1.29 -1.46; Cu 3.02 -1.39 -1.56; Cu 0.48 2.83 -2.35; Cu -3.31 0.73 -1.93; Cu -0.77 -1.19 -3.66"}, "saddle of the descent by a hop": {"energy_over_the_terrace_site_eV": 0.891, "nearest_neighbours_A": "2 Cu at 2.39", "distance_beyond_the_edge's_row_A": 1.04, "height_over_the_edge's_row_A": 1.66, "most_displaced_atom_of_the_slab": "Cu, by 0.08 Å", "adatom's_Bader_charge_e": 0.12, "adatom's_Hirshfeld_moment_muB": 2.85, "cell's_moment_muB": 2.9, "change_in_the_work_function_eV": -0.44, "adatom's_rough_share_of_the_motion_along_the_path": 0.94, "atoms_around_the_adatom_A": "Ru 0.00 0.00 0.00; Cu -1.33 0.68 -1.86; Cu 1.34 0.68 -1.86; Cu 0.00 2.75 -2.12; Cu -1.26 -1.26 -3.40; Cu 1.26 -1.26 -3.40; Cu 0.00 0.88 -3.91"}, "saddle of the descent by exchange": {"energy_over_the_terrace_site_eV": 0.172, "nearest_neighbours_A": "1 Cu at 2.37, 1 Cu at 2.40, 1 Cu at 2.47, 1 Cu at 2.62", "distance_beyond_the_edge's_row_A": -0.68, "height_over_the_edge's_row_A": 1.46, "most_displaced_atom_of_the_slab": "Cu, by 1.10 Å, with its neighbours 1 Cu at 2.24, 1 Ru at 2.37, 1 Cu at 2.38, 1 Cu at 2.56 Å", "adatom's_Bader_charge_e": -0.02, "adatom's_Hirshfeld_moment_muB": 2.26, "cell's_moment_muB": 2.22, "change_in_the_work_function_eV": -0.26, "adatom's_rough_share_of_the_motion_along_the_path": 0.28, "atoms_around_the_adatom_A": "Ru 0.00 0.00 0.00; Cu 0.60 -1.95 -1.19; Cu -1.12 1.27 -1.70; Cu 1.44 1.18 -1.63; Cu -2.15 -0.90 -1.19; Cu 2.72 -0.86 -1.19; Cu -1.04 -0.77 -3.33; Cu 1.42 -0.76 -3.31; Cu 0.18 3.29 -2.07; Cu 0.18 1.40 -3.79; Cu -3.58 1.15 -1.64"}, "site at the step's foot": {"energy_over_the_terrace_site_eV": -0.979, "nearest_neighbours_A": "2 Cu at 2.46, 2 Cu at 2.51, 1 Cu at 2.52", "distance_beyond_the_edge's_row_A": 2.2, "height_over_the_edge's_row_A": 0.02, "most_displaced_atom_of_the_slab": "Cu, by 0.08 Å", "adatom's_Bader_charge_e": -0.02, "adatom's_Hirshfeld_moment_muB": 2.03, "cell's_moment_muB": 1.96, "change_in_the_work_function_eV": -0.14, "atoms_around_the_adatom_A": "Ru 0.00 0.00 0.00; Cu -1.31 0.21 -2.07; Cu 1.31 0.21 -2.07; Cu -1.28 2.12 -0.41; Cu 1.28 2.12 -0.41; Cu 0.00 -1.94 -1.62; Cu 0.00 2.35 -2.52; Cu 2.51 -1.92 -1.61; Cu -2.51 -1.92 -1.61"}, "saddle along the step's foot": {"energy_over_the_terrace_site_eV": -0.61, "nearest_neighbours_A": "1 Cu at 2.37, 1 Cu at 2.51, 2 Cu at 2.55", "distance_beyond_the_edge's_row_A": 2.6, "height_over_the_edge's_row_A": -0.01, "most_displaced_atom_of_the_slab": "Cu, by 0.22 Å", "adatom's_Bader_charge_e": 0.04, "adatom's_Hirshfeld_moment_muB": 2.29, "cell's_moment_muB": 2.28, "change_in_the_work_function_eV": -0.2, "adatom's_rough_share_of_the_motion_along_the_path": 0.87, "atoms_around_the_adatom_A": "Ru 0.00 0.00 0.00; Cu 0.00 0.64 -2.28; Cu 0.00 2.46 -0.49; Cu -1.26 -1.52 -1.62; Cu 1.26 -1.52 -1.62; Cu -2.51 0.59 -2.03; Cu 2.51 0.59 -2.03; Cu -2.49 2.49 -0.46; Cu 2.49 2.49 -0.46; Cu 0.00 -3.64 -1.24; Cu -1.27 2.76 -2.58; Cu 1.27 2.76 -2.58; Cu 0.00 -1.21 -3.85"}, "rearranged structure": {"energy_over_the_terrace_site_eV": -1.384, "nearest_neighbours_A": "1 Cu at 2.51, 2 Cu at 2.52, 3 Cu at 2.53, 1 Cu at 2.55, 1 Cu at 2.57", "distance_beyond_the_edge's_row_A": 0.1, "height_over_the_edge's_row_A": 0.06, "most_displaced_atom_of_the_slab": "Cu, by 2.59 Å, with its neighbours 1 Cu at 2.36, 1 Cu at 2.43, 1 Cu at 2.45, 1 Cu at 2.48, 1 Ru at 2.52 Å", "adatom's_Bader_charge_e": -0.14, "adatom's_Hirshfeld_moment_muB": 1.4, "cell's_moment_muB": 1.49, "change_in_the_work_function_eV": -0.03, "atoms_around_the_adatom_A": "Ru 0.00 0.00 0.00; Cu 1.25 0.29 -2.15; Cu -1.28 0.28 -2.15; Cu -1.36 -2.10 0.31; Cu 2.53 0.09 -0.05; Cu 0.01 -1.88 -1.69; Cu -1.28 2.15 -0.40; Cu 1.25 2.19 -0.40; Cu -2.56 0.04 -0.02; Cu 2.50 -1.85 -1.62; Cu -0.02 2.44 -2.55; Cu -2.59 -1.86 -1.70"}}, "clean_surface": {"work_function_eV": {"r²SCAN+rVV10": 4.75, "PBEsol": 4.77, "RPBE": 4.43}}, "free_atom": {"moment_muB": {"r²SCAN+rVV10": 4.0, "PBEsol": 4.0, "RPBE": 4.0}}, "notes_on_the_results": {"doubts": ["The search met a structure in which the atom has gone beneath the surface, or displaced or reacted with its atoms, and which is 0.41 eV lower in r²SCAN+rVV10. So any barriers are those of a metastable adatom. In r²SCAN+rVV10 that structure is the exchange's end."]}, "run_times": ["r²SCAN+rVV10 relaxation of a bulk metal in the DFT code (1 atoms): 8 s on 8 vCPUs (AMD EPYC).", "r²SCAN+rVV10 relaxation of a clean slab (80 atoms): 405 s on 16 vCPUs (AMD EPYC).", "search for sites and paths on the learned potential PET-MAD-S v1.6.0 (81 atoms): 596 s on 8 vCPUs (AMD EPYC).", "r²SCAN+rVV10 single points that steer the search in the DFT code, 10 runs (81 atoms): 95 to 628 s each on 16 vCPUs (AMD EPYC, Intel Xeon).", "search for sites and paths on the learned potential PET-OMat-S v1.0.0, corrected to the DFT points so far, 4 runs (81 atoms): 192 to 424 s each on 8 vCPUs (AMD EPYC).", "r²SCAN+rVV10 points that settle a minimum, and its search for lower states, in the DFT code, 5 runs (81 atoms): 314 to 840 s each on 16 vCPUs (AMD EPYC, Intel Xeon).", "r²SCAN+rVV10 points that settle a saddle, and its search for lower states, in the DFT code, 6 runs (81 atoms): 501 to 1,094 s each on 16 vCPUs (AMD EPYC, Intel Xeon).", "r²SCAN+rVV10 single point of a clean slab, with the search for lower states, in the DFT code (80 atoms): 380 s on 16 vCPUs (AMD EPYC).", "r²SCAN+rVV10 states of a free atom in the DFT code (1 atoms): 40 s on 8 vCPUs (AMD EPYC).", "r²SCAN+rVV10 single points for the adatom's vibrations in the DFT code, 6 runs (81 atoms): 541 to 994 s each on 16 vCPUs (AMD EPYC, Intel Xeon).", "PBEsol relaxation of a bulk metal in the DFT code (1 atoms): 7 s on 8 vCPUs (AMD EPYC).", "PBEsol relaxation of a clean slab, 2 runs (80 atoms): 28 to 211 s each on 16 vCPUs (AMD EPYC).", "PBEsol single point of a clean slab, with the search for lower states, in the DFT code (80 atoms): 246 s on 16 vCPUs (AMD EPYC).", "PBEsol states of a free atom in the DFT code (1 atoms): 14 s on 8 vCPUs (AMD EPYC).", "PBEsol points that settle a minimum, and its search for lower states, in the DFT code, 3 runs (81 atoms): 212 to 286 s each on 16 vCPUs (AMD EPYC).", "PBEsol points that settle a saddle, and its search for lower states, in the DFT code, 4 runs (81 atoms): 285 to 673 s each on 16 vCPUs (AMD EPYC, Intel Xeon).", "RPBE relaxation of a bulk metal in the DFT code (1 atoms): 6 s on 8 vCPUs (AMD EPYC).", "RPBE relaxation of a clean slab, 2 runs (80 atoms): 34 to 251 s each on 16 vCPUs (AMD EPYC).", "RPBE single point of a clean slab, with the search for lower states, in the DFT code (80 atoms): 239 s on 16 vCPUs (AMD EPYC).", "RPBE states of a free atom in the DFT code (1 atoms): 16 s on 8 vCPUs (AMD EPYC).", "RPBE points that settle a minimum, and its search for lower states, in the DFT code, 3 runs (81 atoms): 331 to 465 s each on 16 vCPUs (AMD EPYC, Intel Xeon).", "RPBE points that settle a saddle, and its search for lower states, in the DFT code, 4 runs (81 atoms): 435 to 643 s each on 16 vCPUs (AMD EPYC, Intel Xeon)."]}